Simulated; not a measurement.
{"material": "amorphous Zr₀.₇La₀.₃O₁.₈₅ on 4H-SiC", "family": "amorphous insulators on GaN and silicon carbide", "design": {"channel": "4H-SiC", "host": "Zr", "guest": "La", "share": 0.3, "nitrogen": 0}, "what": "one periodic stack of amorphous Zr₀.₇La₀.₃O₁.₈₅ and 4H-SiC(0001), with two interfaces", "formula": "La10Zr23C120H24O73Si120", "method": "Quenched from the melt with the learned potential PET-MAD, and partly relaxed in r²SCAN with the channel's inner planes held. The barriers use this stack's line-up, HSE06 edges for the channel, and dielectric-dependent PBE0 edges for the vibrating glass. The channel is two mirrored halves, whose backs are capped with hydrogen and face each other across a gap.", "check_against_measurements": {"summary": "Barriers for holes were compared with 18 photoemission values from three groups, mostly of simple oxides on GaN. A change of insulator within one group's values was 0.63 eV off, against 1.03 eV for predicting no change, but among the metal oxides alone it was hardly better than predicting no change. Barriers for electrons failed the same check (1.6 eV off, no better than no change), and oxynitrides, the interface's own dipole and the other properties are unchecked.", "properties": {"barrier for holes": {"bar": "missed, with an error in a change of 0.63 eV, where 0.5 was allowed and predicting no change gives 1.03", "least_change_taken_as_resolved": "0.65 eV"}}, "failed": {"barrier for electrons": "an error in a change of 1.63 eV, against a bar of 0.50 and 1.60 for predicting no change"}}, "known_limit": "Against 12 measured cases on GaN and SiC, ten of this method's conduction edges were within about 0.8 eV, as often high as low. MgO's was about 3 eV too low, and that of an oxide of Al and Ti 1.5 eV too high. So a change in the barrier for electrons between insulators was no better than predicting none.", "caveats": ["By our own rule, a cell is partly crystallised if its cations' strongest Bragg peak is over half a perfect crystal's. Glassy ones have 0.15 to 0.4 of it, and some lie between.", "The hybrid's gaps of these glasses can miss those of real films by about 2 eV either way. Silica's is 9.9 eV against a measured 8.9 (Afanas'ev and Stesmans, 2000), and MgO's barriers on GaN are 2.3 eV for holes and 0.1 for electrons, against a measured 1.2 and 2.8 (Supardan and colleagues, 2019)."], "quench_ps": 13.8, "partly_crystallised": false, "strongest_bragg_peak_of_the_cations": 0.27, "barriers_ev": {"electrons": -0.019, "holes": 2.611}, "r2scan_gap_at_one_k_point_ev": 2.37, "largest_force_left_ev_angstrom": 0.122, "structure_from_learned_potential": {"lattice_angstrom": [[9.228, 5.328, 0.0], [-9.228, 5.328, 0.0], [0.0, 0.0, 44.696]], "sites_fractional": [["Si", 0.9983, 0.4981, 0.6124], ["Si", 0.1644, 0.8344, 0.614], ["Si", 0.9982, 0.9986, 0.6134], ["Si", 0.1609, 0.3297, 0.6129], ["Si", 0.3367, 0.6655, 0.6152], ["Si", 0.3282, 0.1658, 0.6126], ["Si", 0.505, 0.4996, 0.6138], ["Si", 0.6686, 0.8301, 0.6142], ["Si", 0.4999, 0.9952, 0.6139], ["Si", 0.6597, 0.3248, 0.6139], ["Si", 0.8365, 0.6669, 0.6125], ["Si", 0.8302, 0.1612, 0.6134], ["C", 0.1691, 0.667, 0.6005], ["C", 0.334, 0.9994, 0.6001], ["C", 0.1636, 0.165, 0.5986], ["C", 0.3346, 0.4986, 0.6007], ["C", 0.5011, 0.8304, 0.6002], ["C", 0.4979, 0.3312, 0.5994], ["C", 0.6682, 0.6658, 0.5993], ["C", 0.8311, 0.9961, 0.5993], ["C", 0.6635, 0.1618, 0.5992], ["C", 0.8291, 0.4952, 0.5997], ["C", 0.0005, 0.8331, 0.5986], ["C", 0.9961, 0.3307, 0.5988], ["Si", 0.1675, 0.6669, 0.5574], ["Si", 0.3336, 0.9999, 0.5572], ["Si", 0.166, 0.1663, 0.5567], ["Si", 0.3337, 0.5001, 0.5575], ["Si", 0.5002, 0.8329, 0.5573], ["Si", 0.4996, 0.3331, 0.5569], ["Si", 0.6669, 0.6668, 0.5569], ["Si", 0.8327, 0.9991, 0.557], ["Si", 0.6659, 0.1657, 0.557], ["Si", 0.8322, 0.4988, 0.5571], ["Si", 0.0002, 0.8335, 0.5567], ["Si", 0.9991, 0.3327, 0.5568], ["C", 0.1667, 0.5, 0.5428], ["C", 0.3333, 0.8333, 0.5428], ["C", 0.1667, 1.0, 0.5428], ["C", 0.3333, 0.3333, 0.5428], ["C", 0.5, 0.6667, 0.5428], ["C", 0.5, 0.1667, 0.5428], ["C", 0.6667, 0.5, 0.5428], ["C", 0.8333, 0.8333, 0.5428], ["C", 0.6667, 1.0, 0.5428], ["C", 0.8333, 0.3333, 0.5428], ["C", 0.0, 0.6667, 0.5428], ["C", 0.0, 0.1667, 0.5428], ["Si", 0.1667, 0.5, 0.5005], ["Si", 0.3333, 0.8333, 0.5005], ["Si", 0.1667, 1.0, 0.5005], ["Si", 0.3333, 0.3333, 0.5005], ["Si", 0.5, 0.6667, 0.5005], ["Si", 0.5, 0.1667, 0.5005], ["Si", 0.6667, 0.5, 0.5005], ["Si", 0.8333, 0.8333, 0.5005], ["Si", 0.6667, 1.0, 0.5005], ["Si", 0.8333, 0.3333, 0.5005], ["Si", 0.0, 0.6667, 0.5005], ["Si", 0.0, 0.1667, 0.5005], ["C", 0.1667, 0.6667, 0.4863], ["C", 0.3333, 0.0, 0.4863], ["C", 0.1667, 0.1667, 0.4863], ["C", 0.3333, 0.5, 0.4863], ["C", 0.5, 0.8333, 0.4863], ["C", 0.5, 0.3333, 0.4863], ["C", 0.6667, 0.6667, 0.4863], ["C", 0.8333, 0.0, 0.4863], ["C", 0.6667, 0.1667, 0.4863], ["C", 0.8333, 0.5, 0.4863], ["C", 0.0, 0.8333, 0.4863], ["C", 0.0, 0.3333, 0.4863], ["Si", 0.1667, 0.6667, 0.4441], ["Si", 0.3333, 0.0, 0.4441], ["Si", 0.1667, 0.1667, 0.4441], ["Si", 0.3333, 0.5, 0.4441], ["Si", 0.5, 0.8333, 0.4441], ["Si", 0.5, 0.3333, 0.4441], ["Si", 0.6667, 0.6667, 0.4441], ["Si", 0.8333, 0.0, 0.4441], ["Si", 0.6667, 0.1667, 0.4441], ["Si", 0.8333, 0.5, 0.4441], ["Si", 0.0, 0.8333, 0.4441], ["Si", 0.0, 0.3333, 0.4441], ["C", 1.0, 0.5, 0.4302], ["C", 0.1667, 0.8333, 0.4302], ["C", 0.0, 0.0, 0.4302], ["C", 0.1667, 0.3333, 0.4302], ["C", 0.3333, 0.6667, 0.4302], ["C", 0.3333, 0.1667, 0.4302], ["C", 0.5, 0.5, 0.4302], ["C", 0.6667, 0.8333, 0.4302], ["C", 0.5, 1.0, 0.4302], ["C", 0.6667, 0.3333, 0.4302], ["C", 0.8333, 0.6667, 0.4302], ["C", 0.8333, 0.1667, 0.4302], ["Si", 1.0, 0.5, 0.3878], ["Si", 0.1667, 0.8333, 0.3878], ["Si", 0.0, 0.0, 0.3878], ["Si", 0.1667, 0.3333, 0.3878], ["Si", 0.3333, 0.6667, 0.3878], ["Si", 0.3333, 0.1667, 0.3878], ["Si", 0.5, 0.5, 0.3878], ["Si", 0.6667, 0.8333, 0.3878], ["Si", 0.5, 1.0, 0.3878], ["Si", 0.6667, 0.3333, 0.3878], ["Si", 0.8333, 0.6667, 0.3878], ["Si", 0.8333, 0.1667, 0.3878], ["C", 0.1667, 0.6667, 0.3737], ["C", 0.3333, 0.0, 0.3737], ["C", 0.1667, 0.1667, 0.3737], ["C", 0.3333, 0.5, 0.3737], ["C", 0.5, 0.8333, 0.3737], ["C", 0.5, 0.3333, 0.3737], ["C", 0.6667, 0.6667, 0.3737], ["C", 0.8333, 0.0, 0.3737], ["C", 0.6667, 0.1667, 0.3737], ["C", 0.8333, 0.5, 0.3737], ["C", 0.0, 0.8333, 0.3737], ["C", 0.0, 0.3333, 0.3737], ["H", 0.1667, 0.6667, 0.3497], ["H", 0.3333, 0.0, 0.3497], ["H", 0.1667, 0.1667, 0.3497], ["H", 0.3333, 0.5, 0.3497], ["H", 0.5, 0.8333, 0.3497], ["H", 0.5, 0.3333, 0.3497], ["H", 0.6667, 0.6667, 0.3497], ["H", 0.8333, 0.0, 0.3497], ["H", 0.6667, 0.1667, 0.3497], ["H", 0.8333, 0.5, 0.3497], ["H", 0.0, 0.8333, 0.3497], ["H", 0.0, 0.3333, 0.3497], ["Si", 0.0001, 0.508, 0.9989], ["Si", 0.167, 0.8357, 0.9996], ["Si", 0.0006, 0.0058, 0.9991], ["Si", 0.1659, 0.3363, 0.999], ["Si", 0.3374, 0.6726, 0.0003], ["Si", 0.3354, 0.1727, 0.9993], ["Si", 0.498, 0.5049, 0.9983], ["Si", 0.6702, 0.8401, 0.0014], ["Si", 0.5022, 0.0061, 0.0008], ["Si", 0.6692, 0.3403, 0.0013], ["Si", 0.8343, 0.6706, 0.9986], ["Si", 0.8312, 0.1716, 0.0006], ["C", 0.1693, 0.6711, 0.0138], ["C", 0.3334, 0.004, 0.0133], ["C", 0.168, 0.1705, 0.0134], ["C", 0.3326, 0.5032, 0.0135], ["C", 0.5025, 0.8393, 0.0145], ["C", 0.5001, 0.3393, 0.0135], ["C", 0.6665, 0.6693, 0.013], ["C", 0.8356, 0.006, 0.0146], ["C", 0.6661, 0.1711, 0.0148], ["C", 0.8348, 0.5061, 0.0143], ["C", 0.001, 0.8377, 0.0129], ["C", 0.0002, 0.3388, 0.0127], ["Si", 0.1669, 0.6672, 0.0561], ["Si", 0.333, 0.0006, 0.0561], ["Si", 0.1669, 0.1672, 0.0559], ["Si", 0.3331, 0.5003, 0.056], ["Si", 0.5003, 0.8344, 0.0566], ["Si", 0.4997, 0.3347, 0.056], ["Si", 0.6665, 0.6664, 0.0559], ["Si", 0.834, 0.0011, 0.0565], ["Si", 0.6665, 0.1671, 0.0567], ["Si", 0.8338, 0.5014, 0.0563], ["Si", 0.0001, 0.834, 0.0558], ["Si", 0.0002, 0.3345, 0.0558], ["C", 0.1667, 0.5, 0.0703], ["C", 0.3333, 0.8333, 0.0703], ["C", 0.1667, 1.0, 0.0703], ["C", 0.3333, 0.3333, 0.0703], ["C", 0.5, 0.6667, 0.0703], ["C", 0.5, 0.1667, 0.0703], ["C", 0.6667, 0.5, 0.0703], ["C", 0.8333, 0.8333, 0.0703], ["C", 0.6667, 1.0, 0.0703], ["C", 0.8333, 0.3333, 0.0703], ["C", 0.0, 0.6667, 0.0703], ["C", 0.0, 0.1667, 0.0703], ["Si", 0.1667, 0.5, 0.1127], ["Si", 0.3333, 0.8333, 0.1127], ["Si", 0.1667, 1.0, 0.1127], ["Si", 0.3333, 0.3333, 0.1127], ["Si", 0.5, 0.6667, 0.1127], ["Si", 0.5, 0.1667, 0.1127], ["Si", 0.6667, 0.5, 0.1127], ["Si", 0.8333, 0.8333, 0.1127], ["Si", 0.6667, 1.0, 0.1127], ["Si", 0.8333, 0.3333, 0.1127], ["Si", 0.0, 0.6667, 0.1127], ["Si", 0.0, 0.1667, 0.1127], ["C", 0.1667, 0.6667, 0.1268], ["C", 0.3333, 0.0, 0.1268], ["C", 0.1667, 0.1667, 0.1268], ["C", 0.3333, 0.5, 0.1268], ["C", 0.5, 0.8333, 0.1268], ["C", 0.5, 0.3333, 0.1268], ["C", 0.6667, 0.6667, 0.1268], ["C", 0.8333, 0.0, 0.1268], ["C", 0.6667, 0.1667, 0.1268], ["C", 0.8333, 0.5, 0.1268], ["C", 0.0, 0.8333, 0.1268], ["C", 0.0, 0.3333, 0.1268], ["Si", 0.1667, 0.6667, 0.169], ["Si", 0.3333, 0.0, 0.169], ["Si", 0.1667, 0.1667, 0.169], ["Si", 0.3333, 0.5, 0.169], ["Si", 0.5, 0.8333, 0.169], ["Si", 0.5, 0.3333, 0.169], ["Si", 0.6667, 0.6667, 0.169], ["Si", 0.8333, 0.0, 0.169], ["Si", 0.6667, 0.1667, 0.169], ["Si", 0.8333, 0.5, 0.169], ["Si", 0.0, 0.8333, 0.169], ["Si", 0.0, 0.3333, 0.169], ["C", 1.0, 0.5, 0.183], ["C", 0.1667, 0.8333, 0.183], ["C", 0.0, 0.0, 0.183], ["C", 0.1667, 0.3333, 0.183], ["C", 0.3333, 0.6667, 0.183], ["C", 0.3333, 0.1667, 0.183], ["C", 0.5, 0.5, 0.183], ["C", 0.6667, 0.8333, 0.183], ["C", 0.5, 1.0, 0.183], ["C", 0.6667, 0.3333, 0.183], ["C", 0.8333, 0.6667, 0.183], ["C", 0.8333, 0.1667, 0.183], ["Si", 1.0, 0.5, 0.2253], ["Si", 0.1667, 0.8333, 0.2253], ["Si", 0.0, 0.0, 0.2253], ["Si", 0.1667, 0.3333, 0.2253], ["Si", 0.3333, 0.6667, 0.2253], ["Si", 0.3333, 0.1667, 0.2253], ["Si", 0.5, 0.5, 0.2253], ["Si", 0.6667, 0.8333, 0.2253], ["Si", 0.5, 1.0, 0.2253], ["Si", 0.6667, 0.3333, 0.2253], ["Si", 0.8333, 0.6667, 0.2253], ["Si", 0.8333, 0.1667, 0.2253], ["C", 0.1667, 0.6667, 0.2394], ["C", 0.3333, 0.0, 0.2394], ["C", 0.1667, 0.1667, 0.2394], ["C", 0.3333, 0.5, 0.2394], ["C", 0.5, 0.8333, 0.2394], ["C", 0.5, 0.3333, 0.2394], ["C", 0.6667, 0.6667, 0.2394], ["C", 0.8333, 0.0, 0.2394], ["C", 0.6667, 0.1667, 0.2394], ["C", 0.8333, 0.5, 0.2394], ["C", 0.0, 0.8333, 0.2394], ["C", 0.0, 0.3333, 0.2394], ["H", 0.1667, 0.6667, 0.2634], ["H", 0.3333, 0.0, 0.2634], ["H", 0.1667, 0.1667, 0.2634], ["H", 0.3333, 0.5, 0.2634], ["H", 0.5, 0.8333, 0.2634], ["H", 0.5, 0.3333, 0.2634], ["H", 0.6667, 0.6667, 0.2634], ["H", 0.8333, 0.0, 0.2634], ["H", 0.6667, 0.1667, 0.2634], ["H", 0.8333, 0.5, 0.2634], ["H", 0.0, 0.8333, 0.2634], ["H", 0.0, 0.3333, 0.2634], ["O", 0.1708, 0.8268, 0.9621], ["O", 0.8161, 0.0959, 0.766], ["O", 0.8204, 0.1533, 0.6495], ["O", 0.3037, 0.4475, 0.8971], ["O", 0.2876, 0.6639, 0.7733], ["O", 0.0518, 0.4776, 0.9089], ["O", 0.3485, 0.1848, 0.9621], ["O", 0.0788, 0.7087, 0.7309], ["O", 0.2157, 0.0205, 0.7512], ["Zr", 0.2293, 0.5859, 0.8852], ["O", 0.3787, 0.0186, 0.9107], ["Zr", 0.3581, 0.2303, 0.7526], ["O", 0.8579, 0.3285, 0.7401], ["O", 0.9972, 0.8508, 0.9061], ["O", 0.3222, 0.167, 0.6497], ["Zr", 0.8283, 0.9219, 0.7456], ["Zr", 0.9771, 0.6597, 0.9319], ["O", 0.5286, 0.6482, 0.703], ["Zr", 0.8579, 0.0479, 0.9364], ["O", 0.7093, 0.8916, 0.9108], ["O", 0.2002, 0.1459, 0.8997], ["La", 0.2468, 0.2812, 0.8532], ["O", 0.3958, 0.5525, 0.8132], ["O", 0.3679, 0.749, 0.7169], ["Zr", 0.5389, 0.8446, 0.683], ["Zr", 0.6091, 0.6435, 0.8116], ["O", 0.7362, 0.5543, 0.7951], ["Zr", 0.5561, 0.6975, 0.9321], ["O", 0.3249, 0.4117, 0.7452], ["La", 0.5404, 0.2395, 0.8186], ["Zr", 0.272, 0.8569, 0.7483], ["O", 0.2922, 0.0553, 0.8463], ["La", 0.3157, 0.4037, 0.6831], ["O", 0.9405, 0.9225, 0.7824], ["O", 0.6184, 0.1672, 0.705], ["Zr", 0.8897, 0.599, 0.8285], ["O", 0.9925, 0.0158, 0.9626], ["Zr", 0.1359, 0.9812, 0.8069], ["Zr", 0.8873, 0.3433, 0.8848], ["O", 0.6751, 0.9554, 0.7175], ["Zr", 0.7042, 0.6368, 0.6816], ["O", 0.3515, 0.6739, 0.6531], ["O", 0.485, 0.5124, 0.9611], ["La", 0.851, 0.5488, 0.7491], ["O", 0.5248, 0.5056, 0.6509], ["Zr", 0.1681, 0.5237, 0.8093], ["Zr", 0.6468, 0.4572, 0.884], ["La", 0.1615, 0.6723, 0.6828], ["O", 0.0008, 0.553, 0.7977], ["O", 0.8156, 0.164, 0.9639], ["Zr", 0.425, 0.6327, 0.7455], ["O", 0.4884, 0.3384, 0.9145], ["O", 0.6386, 0.094, 0.8222], ["O", 0.4156, 0.7389, 0.9076], ["O", 0.4979, 0.9827, 0.6521], ["O", 0.6685, 0.3346, 0.9651], ["O", 0.6719, 0.8412, 0.8272], ["Zr", 0.3391, 0.841, 0.9363], ["O", 0.2579, 0.6787, 0.8438], ["O", 0.4968, 0.0115, 0.9631], ["O", 0.1135, 0.4283, 0.7096], ["O", 0.5523, 0.2472, 0.7627], ["O", 0.8419, 0.673, 0.6491], ["Zr", 0.4546, 0.1336, 0.6781], ["O", 0.7286, 0.6319, 0.8482], ["Zr", 0.1949, 0.9551, 0.8854], ["O", 0.903, 0.1695, 0.8975], ["O", 0.6384, 0.2974, 0.6506], ["O", 0.0282, 0.8068, 0.8413], ["O", 0.6203, 0.7284, 0.7668], ["La", 0.4499, 0.8625, 0.815], ["O", 0.6777, 0.2644, 0.8999], ["O", 0.2423, 0.8772, 0.7945], ["O", 0.3603, 0.6938, 0.9637], ["La", 0.833, 0.8518, 0.8726], ["O", 0.1785, 0.7535, 0.9034], ["La", 0.8689, 0.1171, 0.8163], ["O", 0.3159, 0.9521, 0.7023], ["O", 0.9988, 0.999, 0.6495], ["O", 0.1708, 0.3292, 0.9623], ["O", 0.9964, 0.5022, 0.6491], ["O", 0.6453, 0.6267, 0.9032], ["Zr", 0.5395, 0.1996, 0.9346], ["O", 0.0106, 0.1098, 0.7266], ["O", 0.7865, 0.3993, 0.8474], ["O", 0.734, 0.4978, 0.7043], ["Zr", 0.2946, 0.3086, 0.9311], ["O", 0.2978, 0.2018, 0.7981], ["O", 0.0727, 0.3994, 0.8509], ["Zr", 0.6538, 0.1218, 0.7456], ["O", 0.1589, 0.8407, 0.6505], ["O", 0.4972, 0.3776, 0.8502], ["La", 0.8438, 0.3197, 0.6809], ["O", 0.6629, 0.8181, 0.6521], ["O", 0.0786, 0.3253, 0.7888], ["La", 0.0932, 0.9766, 0.6899], ["O", 0.8598, 0.5445, 0.8964], ["O", 0.3692, 0.2311, 0.7065], ["O", 0.6776, 0.8495, 0.9646], ["O", 0.0341, 0.0656, 0.8384], ["O", 0.4878, 0.9523, 0.7643], ["O", 0.8429, 0.6749, 0.962], ["Zr", 0.0317, 0.2934, 0.7441], ["O", 0.1503, 0.3271, 0.649], ["O", 0.8487, 0.8002, 0.7132], ["O", 0.9984, 0.5316, 0.9631]]}, "structure_after_r2scan": {"lattice_angstrom": [[9.228, 5.328, 0.0], [-9.228, 5.328, 0.0], [0.0, 0.0, 44.696]], "sites_fractional": [["Si", 0.9978, 0.4961, 0.6127], ["Si", 0.1636, 0.8315, 0.6139], ["Si", 0.999, 0.9979, 0.6134], ["Si", 0.1622, 0.3292, 0.6126], ["Si", 0.3373, 0.6642, 0.6149], ["Si", 0.3284, 0.1634, 0.6127], ["Si", 0.505, 0.4977, 0.6137], ["Si", 0.6684, 0.8294, 0.6142], ["Si", 0.4995, 0.993, 0.6136], ["Si", 0.659, 0.3223, 0.6141], ["Si", 0.8359, 0.6658, 0.6128], ["Si", 0.831, 0.1611, 0.6134], ["C", 0.1685, 0.6649, 0.6005], ["C", 0.3333, 0.9971, 0.6001], ["C", 0.1643, 0.1639, 0.5986], ["C", 0.3353, 0.4977, 0.6004], ["C", 0.5013, 0.8292, 0.5999], ["C", 0.4977, 0.3293, 0.5994], ["C", 0.6682, 0.6649, 0.5994], ["C", 0.8319, 0.9957, 0.5995], ["C", 0.6638, 0.1606, 0.5992], ["C", 0.8287, 0.4942, 0.6001], ["C", 1.0, 0.8317, 0.5988], ["C", 0.9969, 0.33, 0.5987], ["Si", 0.1674, 0.6665, 0.5575], ["Si", 0.3334, 0.9995, 0.5572], ["Si", 0.1661, 0.166, 0.5568], ["Si", 0.3339, 0.4999, 0.5574], ["Si", 0.5004, 0.8326, 0.5572], ["Si", 0.4996, 0.3327, 0.557], ["Si", 0.667, 0.6667, 0.557], ["Si", 0.8328, 0.9989, 0.5571], ["Si", 0.666, 0.1655, 0.557], ["Si", 0.8319, 0.4984, 0.5572], ["Si", 0.0, 0.8332, 0.5568], ["Si", 0.9991, 0.3325, 0.5568], ["C", 0.1667, 0.5, 0.5428], ["C", 0.3333, 0.8333, 0.5428], ["C", 0.1667, 1.0, 0.5428], ["C", 0.3333, 0.3333, 0.5428], ["C", 0.5, 0.6667, 0.5428], ["C", 0.5, 0.1667, 0.5428], ["C", 0.6667, 0.5, 0.5428], ["C", 0.8333, 0.8333, 0.5428], ["C", 0.6667, 1.0, 0.5428], ["C", 0.8333, 0.3333, 0.5428], ["C", 0.0, 0.6667, 0.5428], ["C", 0.0, 0.1667, 0.5428], ["Si", 0.1667, 0.5, 0.5005], ["Si", 0.3333, 0.8333, 0.5005], ["Si", 0.1667, 1.0, 0.5005], ["Si", 0.3333, 0.3333, 0.5005], ["Si", 0.5, 0.6667, 0.5005], ["Si", 0.5, 0.1667, 0.5005], ["Si", 0.6667, 0.5, 0.5005], ["Si", 0.8333, 0.8333, 0.5005], ["Si", 0.6667, 1.0, 0.5005], ["Si", 0.8333, 0.3333, 0.5005], ["Si", 0.0, 0.6667, 0.5005], ["Si", 0.0, 0.1667, 0.5005], ["C", 0.1667, 0.6667, 0.4863], ["C", 0.3333, 0.0, 0.4863], ["C", 0.1667, 0.1667, 0.4863], ["C", 0.3333, 0.5, 0.4863], ["C", 0.5, 0.8333, 0.4863], ["C", 0.5, 0.3333, 0.4863], ["C", 0.6667, 0.6667, 0.4863], ["C", 0.8333, 0.0, 0.4863], ["C", 0.6667, 0.1667, 0.4863], ["C", 0.8333, 0.5, 0.4863], ["C", 0.0, 0.8333, 0.4863], ["C", 0.0, 0.3333, 0.4863], ["Si", 0.1667, 0.6667, 0.4441], ["Si", 0.3333, 0.0, 0.4441], ["Si", 0.1667, 0.1667, 0.4441], ["Si", 0.3333, 0.5, 0.4441], ["Si", 0.5, 0.8333, 0.4441], ["Si", 0.5, 0.3333, 0.4441], ["Si", 0.6667, 0.6667, 0.4441], ["Si", 0.8333, 0.0, 0.4441], ["Si", 0.6667, 0.1667, 0.4441], ["Si", 0.8333, 0.5, 0.4441], ["Si", 0.0, 0.8333, 0.4441], ["Si", 0.0, 0.3333, 0.4441], ["C", 1.0, 0.5, 0.4302], ["C", 0.1667, 0.8333, 0.4302], ["C", 0.0, 0.0, 0.4302], ["C", 0.1667, 0.3333, 0.4302], ["C", 0.3333, 0.6667, 0.4302], ["C", 0.3333, 0.1667, 0.4302], ["C", 0.5, 0.5, 0.4302], ["C", 0.6667, 0.8333, 0.4302], ["C", 0.5, 1.0, 0.4302], ["C", 0.6667, 0.3333, 0.4302], ["C", 0.8333, 0.6667, 0.4302], ["C", 0.8333, 0.1667, 0.4302], ["Si", 1.0, 0.5, 0.3878], ["Si", 0.1667, 0.8333, 0.3878], ["Si", 0.0, 0.0, 0.3878], ["Si", 0.1667, 0.3333, 0.3878], ["Si", 0.3333, 0.6667, 0.3878], ["Si", 0.3333, 0.1667, 0.3878], ["Si", 0.5, 0.5, 0.3878], ["Si", 0.6667, 0.8333, 0.3878], ["Si", 0.5, 1.0, 0.3878], ["Si", 0.6667, 0.3333, 0.3878], ["Si", 0.8333, 0.6667, 0.3878], ["Si", 0.8333, 0.1667, 0.3878], ["C", 0.1667, 0.6667, 0.3737], ["C", 0.3333, 0.0, 0.3737], ["C", 0.1667, 0.1667, 0.3737], ["C", 0.3333, 0.5, 0.3737], ["C", 0.5, 0.8333, 0.3737], ["C", 0.5, 0.3333, 0.3737], ["C", 0.6667, 0.6667, 0.3737], ["C", 0.8333, 0.0, 0.3737], ["C", 0.6667, 0.1667, 0.3737], ["C", 0.8333, 0.5, 0.3737], ["C", 0.0, 0.8333, 0.3737], ["C", 0.0, 0.3333, 0.3737], ["H", 0.1667, 0.6667, 0.3497], ["H", 0.3333, 0.0, 0.3497], ["H", 0.1667, 0.1667, 0.3497], ["H", 0.3333, 0.5, 0.3497], ["H", 0.5, 0.8333, 0.3497], ["H", 0.5, 0.3333, 0.3497], ["H", 0.6667, 0.6667, 0.3497], ["H", 0.8333, 0.0, 0.3497], ["H", 0.6667, 0.1667, 0.3497], ["H", 0.8333, 0.5, 0.3497], ["H", 0.0, 0.8333, 0.3497], ["H", 0.0, 0.3333, 0.3497], ["Si", 0.9997, 0.5062, 0.9987], ["Si", 0.1664, 0.834, 0.9997], ["Si", 0.0007, 0.0043, 0.9991], ["Si", 0.1663, 0.335, 0.9986], ["Si", 0.3368, 0.6705, 0.0005], ["Si", 0.3351, 0.1712, 0.9991], ["Si", 0.4979, 0.5031, 0.9984], ["Si", 0.6696, 0.8383, 0.0013], ["Si", 0.5012, 0.0036, 0.0007], ["Si", 0.6683, 0.3379, 0.0008], ["Si", 0.833, 0.6692, 0.999], ["Si", 0.8309, 0.1696, 0.0001], ["C", 0.1687, 0.6694, 0.0138], ["C", 0.3329, 0.0026, 0.0132], ["C", 0.1679, 0.1693, 0.0132], ["C", 0.3322, 0.5015, 0.0134], ["C", 0.5023, 0.8378, 0.0144], ["C", 0.5001, 0.3376, 0.0134], ["C", 0.666, 0.6682, 0.0132], ["C", 0.8354, 0.0046, 0.0144], ["C", 0.666, 0.1694, 0.0144], ["C", 0.8339, 0.5039, 0.0141], ["C", 0.0006, 0.8364, 0.0129], ["C", 1.0, 0.3372, 0.0123], ["Si", 0.1668, 0.6667, 0.0561], ["Si", 0.3329, 0.0004, 0.056], ["Si", 0.167, 0.167, 0.0558], ["Si", 0.3329, 0.4998, 0.0559], ["Si", 0.5004, 0.8343, 0.0566], ["Si", 0.4997, 0.3344, 0.0559], ["Si", 0.6663, 0.6661, 0.0559], ["Si", 0.8339, 0.0009, 0.0564], ["Si", 0.6665, 0.1668, 0.0565], ["Si", 0.8335, 0.5008, 0.0561], ["Si", 0.0001, 0.8338, 0.0558], ["Si", 0.0001, 0.3342, 0.0555], ["C", 0.1667, 0.5, 0.0703], ["C", 0.3333, 0.8333, 0.0703], ["C", 0.1667, 1.0, 0.0703], ["C", 0.3333, 0.3333, 0.0703], ["C", 0.5, 0.6667, 0.0703], ["C", 0.5, 0.1667, 0.0703], ["C", 0.6667, 0.5, 0.0703], ["C", 0.8333, 0.8333, 0.0703], ["C", 0.6667, 1.0, 0.0703], ["C", 0.8333, 0.3333, 0.0703], ["C", 0.0, 0.6667, 0.0703], ["C", 0.0, 0.1667, 0.0703], ["Si", 0.1667, 0.5, 0.1127], ["Si", 0.3333, 0.8333, 0.1127], ["Si", 0.1667, 1.0, 0.1127], ["Si", 0.3333, 0.3333, 0.1127], ["Si", 0.5, 0.6667, 0.1127], ["Si", 0.5, 0.1667, 0.1127], ["Si", 0.6667, 0.5, 0.1127], ["Si", 0.8333, 0.8333, 0.1127], ["Si", 0.6667, 1.0, 0.1127], ["Si", 0.8333, 0.3333, 0.1127], ["Si", 0.0, 0.6667, 0.1127], ["Si", 0.0, 0.1667, 0.1127], ["C", 0.1667, 0.6667, 0.1268], ["C", 0.3333, 0.0, 0.1268], ["C", 0.1667, 0.1667, 0.1268], ["C", 0.3333, 0.5, 0.1268], ["C", 0.5, 0.8333, 0.1268], ["C", 0.5, 0.3333, 0.1268], ["C", 0.6667, 0.6667, 0.1268], ["C", 0.8333, 0.0, 0.1268], ["C", 0.6667, 0.1667, 0.1268], ["C", 0.8333, 0.5, 0.1268], ["C", 0.0, 0.8333, 0.1268], ["C", 0.0, 0.3333, 0.1268], ["Si", 0.1667, 0.6667, 0.169], ["Si", 0.3333, 0.0, 0.169], ["Si", 0.1667, 0.1667, 0.169], ["Si", 0.3333, 0.5, 0.169], ["Si", 0.5, 0.8333, 0.169], ["Si", 0.5, 0.3333, 0.169], ["Si", 0.6667, 0.6667, 0.169], ["Si", 0.8333, 0.0, 0.169], ["Si", 0.6667, 0.1667, 0.169], ["Si", 0.8333, 0.5, 0.169], ["Si", 0.0, 0.8333, 0.169], ["Si", 0.0, 0.3333, 0.169], ["C", 1.0, 0.5, 0.183], ["C", 0.1667, 0.8333, 0.183], ["C", 0.0, 0.0, 0.183], ["C", 0.1667, 0.3333, 0.183], ["C", 0.3333, 0.6667, 0.183], ["C", 0.3333, 0.1667, 0.183], ["C", 0.5, 0.5, 0.183], ["C", 0.6667, 0.8333, 0.183], ["C", 0.5, 1.0, 0.183], ["C", 0.6667, 0.3333, 0.183], ["C", 0.8333, 0.6667, 0.183], ["C", 0.8333, 0.1667, 0.183], ["Si", 1.0, 0.5, 0.2253], ["Si", 0.1667, 0.8333, 0.2253], ["Si", 0.0, 0.0, 0.2253], ["Si", 0.1667, 0.3333, 0.2253], ["Si", 0.3333, 0.6667, 0.2253], ["Si", 0.3333, 0.1667, 0.2253], ["Si", 0.5, 0.5, 0.2253], ["Si", 0.6667, 0.8333, 0.2253], ["Si", 0.5, 1.0, 0.2253], ["Si", 0.6667, 0.3333, 0.2253], ["Si", 0.8333, 0.6667, 0.2253], ["Si", 0.8333, 0.1667, 0.2253], ["C", 0.1667, 0.6667, 0.2394], ["C", 0.3333, 0.0, 0.2394], ["C", 0.1667, 0.1667, 0.2394], ["C", 0.3333, 0.5, 0.2394], ["C", 0.5, 0.8333, 0.2394], ["C", 0.5, 0.3333, 0.2394], ["C", 0.6667, 0.6667, 0.2394], ["C", 0.8333, 0.0, 0.2394], ["C", 0.6667, 0.1667, 0.2394], ["C", 0.8333, 0.5, 0.2394], ["C", 0.0, 0.8333, 0.2394], ["C", 0.0, 0.3333, 0.2394], ["H", 0.1667, 0.6667, 0.2634], ["H", 0.3333, 0.0, 0.2634], ["H", 0.1667, 0.1667, 0.2634], ["H", 0.3333, 0.5, 0.2634], ["H", 0.5, 0.8333, 0.2634], ["H", 0.5, 0.3333, 0.2634], ["H", 0.6667, 0.6667, 0.2634], ["H", 0.8333, 0.0, 0.2634], ["H", 0.6667, 0.1667, 0.2634], ["H", 0.8333, 0.5, 0.2634], ["H", 0.0, 0.8333, 0.2634], ["H", 0.0, 0.3333, 0.2634], ["O", 0.1693, 0.8243, 0.9621], ["O", 0.816, 0.0745, 0.7693], ["O", 0.8221, 0.155, 0.6496], ["O", 0.3035, 0.4372, 0.8959], ["O", 0.2932, 0.6537, 0.7733], ["O", 0.0585, 0.4653, 0.9083], ["O", 0.3467, 0.181, 0.9617], ["O", 0.0801, 0.694, 0.7311], ["O", 0.22, 0.0108, 0.7506], ["Zr", 0.2323, 0.5789, 0.8848], ["O", 0.3751, 0.0094, 0.9104], ["Zr", 0.3607, 0.2197, 0.7525], ["O", 0.8568, 0.3096, 0.7402], ["O", 0.9932, 0.8415, 0.9055], ["O", 0.323, 0.1616, 0.6498], ["Zr", 0.8304, 0.9035, 0.7485], ["Zr", 0.973, 0.6597, 0.9331], ["O", 0.5282, 0.6367, 0.7028], ["Zr", 0.8545, 0.0375, 0.9367], ["O", 0.7096, 0.8804, 0.9103], ["O", 0.1899, 0.1337, 0.899], ["La", 0.248, 0.2727, 0.8516], ["O", 0.3765, 0.5225, 0.8163], ["O", 0.372, 0.7434, 0.7167], ["Zr", 0.5437, 0.8463, 0.6832], ["Zr", 0.5926, 0.5987, 0.8168], ["O", 0.7319, 0.5315, 0.7972], ["Zr", 0.5571, 0.6905, 0.9322], ["O", 0.3227, 0.3993, 0.7445], ["La", 0.5325, 0.2197, 0.8184], ["Zr", 0.273, 0.8463, 0.7484], ["O", 0.2925, 0.058, 0.847], ["La", 0.3166, 0.393, 0.6826], ["O", 0.9445, 0.8706, 0.7803], ["O", 0.6149, 0.1338, 0.704], ["Zr", 0.8967, 0.5905, 0.829], ["O", 0.9943, 0.0128, 0.9624], ["Zr", 0.135, 0.9661, 0.8062], ["Zr", 0.8835, 0.3344, 0.887], ["O", 0.6774, 0.9353, 0.7198], ["Zr", 0.7026, 0.6242, 0.6824], ["O", 0.3539, 0.6724, 0.6526], ["O", 0.4878, 0.5102, 0.9612], ["La", 0.8526, 0.5433, 0.7505], ["O", 0.5251, 0.5016, 0.6507], ["Zr", 0.1729, 0.519, 0.8091], ["Zr", 0.6483, 0.4502, 0.8846], ["La", 0.1665, 0.6654, 0.6824], ["O", 0.0016, 0.5465, 0.7967], ["O", 0.8158, 0.1595, 0.9633], ["Zr", 0.4294, 0.6223, 0.745], ["O", 0.4789, 0.3256, 0.9126], ["O", 0.6375, 0.0816, 0.8223], ["O", 0.4143, 0.7296, 0.9078], ["O", 0.4961, 0.9772, 0.6516], ["O", 0.665, 0.3298, 0.9645], ["O", 0.6482, 0.796, 0.8312], ["Zr", 0.3352, 0.8318, 0.9363], ["O", 0.2561, 0.6726, 0.8436], ["O", 0.4935, 0.0053, 0.9629], ["O", 0.1106, 0.4129, 0.7085], ["O", 0.5533, 0.2335, 0.7632], ["O", 0.8404, 0.6722, 0.6496], ["Zr", 0.4532, 0.1245, 0.6783], ["O", 0.745, 0.624, 0.8506], ["Zr", 0.1911, 0.9443, 0.8851], ["O", 0.8944, 0.1554, 0.8969], ["O", 0.6359, 0.2925, 0.6509], ["O", 0.0366, 0.8031, 0.8419], ["O", 0.6094, 0.7029, 0.7702], ["La", 0.4642, 0.8433, 0.8136], ["O", 0.6702, 0.2542, 0.8999], ["O", 0.25, 0.8717, 0.7948], ["O", 0.3587, 0.6893, 0.9639], ["La", 0.8335, 0.8531, 0.8705], ["O", 0.175, 0.743, 0.9039], ["La", 0.8833, 0.1559, 0.8194], ["O", 0.3104, 0.9406, 0.7017], ["O", 0.0001, 0.9984, 0.6497], ["O", 0.1713, 0.3266, 0.9619], ["O", 0.9943, 0.4975, 0.6493], ["O", 0.6413, 0.6147, 0.9033], ["Zr", 0.5328, 0.1915, 0.9348], ["O", 0.0099, 0.0915, 0.7284], ["O", 0.8015, 0.389, 0.8478], ["O", 0.738, 0.4857, 0.7044], ["Zr", 0.2855, 0.2962, 0.9301], ["O", 0.2973, 0.1897, 0.7976], ["O", 0.0711, 0.3838, 0.849], ["Zr", 0.659, 0.1034, 0.7458], ["O", 0.1563, 0.8332, 0.6505], ["O", 0.5106, 0.3923, 0.8462], ["La", 0.8408, 0.317, 0.6816], ["O", 0.6623, 0.8182, 0.652], ["O", 0.0789, 0.3225, 0.7876], ["La", 0.0837, 0.9577, 0.6896], ["O", 0.8557, 0.5279, 0.8996], ["O", 0.3783, 0.2268, 0.7067], ["O", 0.678, 0.8467, 0.9644], ["O", 0.0225, 0.0593, 0.8349], ["O", 0.4883, 0.9383, 0.7641], ["O", 0.8377, 0.6732, 0.9623], ["Zr", 0.0362, 0.2816, 0.7433], ["O", 0.1547, 0.3283, 0.6486], ["O", 0.8448, 0.7837, 0.714], ["O", 0.9975, 0.5289, 0.9628]]}, "definitions": "The barrier for holes is the channel's valence edge less the insulator's, and that for electrons is the insulator's conduction edge less the channel's. By our own rule, the glass's valence edge passes over one filled level for every 20 anions, which in oxides usually puts it 0.2 to 0.7 eV under the highest, and with nitrogen can put it further. Its conduction edge passes over up to as many empty levels that are spread over fewer than ten atoms.", "run_times": ["r²SCAN and HSE06 on the channel's crystal (8 atoms): 8 s on 16 vCPUs (Intel Xeon).", "melt, quench and vibrations of the glass with PET-MAD, 6 runs (97 atoms): 1,274 to 2,112 s each on 4 vCPUs (AMD EPYC, Intel Xeon).", "r²SCAN relaxation of the glass in the DFT code, 6 runs (97 atoms): 145 to 419 s each on 16 vCPUs (AMD EPYC).", "levels of the glass in the DFT code, once with HSE06 and twice with dielectric-dependent PBE0, 6 runs (97 atoms): 240 to 477 s each on 16 vCPUs (AMD EPYC, Intel Xeon).", "melt and quench of the insulator on the channel with PET-MAD, 10 runs (274 atoms): 1,024 to 1,807 s each on 16 vCPUs (AMD EPYC).", "r²SCAN relaxation of the stack in the DFT code, 10 runs (370 atoms): 224 to 749 s each on 16 vCPUs (AMD EPYC, Intel Xeon)."]}